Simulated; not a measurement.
{"formula": "SrPd2Sn4", "space_group": "Pnma", "property": "plasma frequency and Fermi velocity", "method": {"name": "r²SCAN", "program": "The DFT code and BoltzTraP2 26.3.1", "known_error": "In our tests on 28 metals, its plasma frequencies missed the measured ones by 13% in the median and were mostly too high, most of all in the magnets Fe and FeSn, at 1.7 and 2.6 times the measured."}, "notes": ["BoltzTraP2 interpolated the bands from 1044 irreducible k-points. The sums over the Fermi surface are at 300 K, without spin–orbit coupling. The plasma frequency is Drude's, unscreened. All electrons are taken to have one mean free path λ, which isn't calculated. Correlations that make electrons heavier are left out."], "structure": {"cell": {"a": 18.909, "b": 4.618, "c": 7.442}, "sites": [["Sr", "4c", 0.1431, 0.25, 0.0192], ["Pd", "4c", 0.2122, 0.25, 0.5372], ["Pd", "4c", 0.4663, 0.25, 0.746], ["Sn", "4c", 0.065, 0.25, 0.4789], ["Sn", "4c", 0.3053, 0.25, 0.2353], ["Sn", "4c", 0.3186, 0.25, 0.8265], ["Sn", "4c", 0.4678, 0.25, 0.3658]], "relaxed_in": "r²SCAN", "starting_structure": "a calculated one from the Alexandria database"}, "values": {"plasma_frequency_eV": 3.34, "rms_fermi_velocity_1e5_m_per_s": 4.96, "resistivity_times_mean_free_path_1e-16_ohm_m2": 23.8, "lowest_plasma_frequency_eV": 2.83, "highest_plasma_frequency_eV": 4.05, "resistivity_times_mean_free_path_along_best_axis_1e-16_ohm_m2": 17.3, "resistivity_times_mean_free_path_along_worst_axis_1e-16_ohm_m2": 31.1}, "ground_state": {"method": "r²SCAN", "program": "dft", "energy_above_hull_meV_per_atom": 25, "magnetic_order": "none"}, "notes_on_the_results": {"notes": ["The plasma frequency is 4.05 eV along b, 3.00 along c and 2.83 along a, with a root mean square of 3.34. On their own k-mesh, these sums have 0.40 states per eV and atom at the Fermi level.", "The resistivity times λ is 17.3 × 10⁻¹⁶ Ω m² along b, 27.9 along c and 31.1 along a, with a harmonic mean of 23.8."]}, "run_times": {"this_property": ["r²SCAN single point with band energies, 10 runs (28 atoms, 84 k-points): from 50 s (bands at 33 k-points) to 4.9 min (bands at 320 k-points) on 16 vCPUs, summing to 30 min.", "BoltzTraP2, band interpolation and Boltzmann transport, 5 runs (28 atoms): from 3 s (12 bands, 33 irreducible k-points) to 11 s (12 bands, 1,044 irreducible k-points) on 4 vCPUs (AMD EPYC), summing to 27 s.", "Together these used 7.9 vCPU-hours."]}}